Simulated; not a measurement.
{"formula": "CeScH2Br4", "space_group": "P-6m2", "property": "relaxed structure and formation energy", "method": {"name": "r²SCAN+rVV10", "program": "dft", "known_error": "On layered crystals in our tests, it missed measured formation enthalpies by 0.08 eV per atom and volumes by 1.9% on average. Its competing phases and elements may have used any of our builds. Put on one zero, their energies agreed within 0.13 meV per atom in nine of ten, but about one magnetic run in fifty ended in another state."}, "notes": ["A learned potential took the relaxation's first steps, and DFT finished it. No distortion of lower symmetry was looked for, except any that an order of spins or orbitals brings, so the crystal may be unstable against one.", "In our tests the cohesive energies of 22 transition metals missed by 0.4 eV per atom on average, and a compound carries its elements' errors in proportion.", "The formation energy leaves out zero-point energy, which matters with so much hydrogen.", "A label such as H1 counts that element's sites, in the structure's order.", "r²SCAN leaves the 4f electron of trivalent Ce at the Fermi level, which can make an insulator a metal. A partly filled 4f shell has several states in r²SCAN, and a calculation can end in one that is up to 0.1 eV per atom above the lowest.", "Beside the open 4f shell of trivalent Ce, Eu or Yb, the gap in r²SCAN+rVV10 usually opens at the 4f levels, and was 4 to 8 times too narrow in our tests on five oxides.", "r²SCAN+rVV10 can choose the wrong magnetic order, or give one to a crystal that really has none.", "The moment on Ce is the spin alone, without the orbital moment, which opposes the spin and is usually larger."], "caution": "Some of these results are doubtful; see the notes after them.", "structure": {"cell": {"a": 3.815, "c": 13.924}, "sites": [["Ce", "1a", 0, 0, 0], ["Sc", "1b", 0, 0, 0.5], ["H", "1c", "1/3", "2/3", 0], ["H", "1f", "2/3", "1/3", 0.5], ["Br", "2h", "1/3", "2/3", 0.3725], ["Br", "2i", "2/3", "1/3", 0.1454]], "relaxed_in": "r²SCAN+rVV10", "before_relaxation": {"source": "a calculated one from the Open Quantum Materials Database", "space_group": "P-6m2", "cell": {"a": 3.859, "c": 14.753}, "sites": [["Ce", "1a", 0, 0, 0], ["Sc", "1b", 0, 0, 0.5], ["H", "1c", "1/3", "2/3", 0], ["H", "1f", "2/3", "1/3", 0.5], ["Br", "2h", "1/3", "2/3", 0.3798], ["Br", "2i", "2/3", "1/3", 0.1388]]}}, "values": {"formation_energy_eV_per_atom": -1.579, "cohesive_energy_eV_per_atom": 3.97, "band_gap_eV": 0.7, "gap_is_direct": false, "least_direct_gap_eV": 0.79, "density_g_per_cm3": 4.79, "volume_Å3_per_atom": 21.94, "magnetic_order": "ferromagnetic", "kind_of_order_is_decided_in_this_method": false, "net_moment_μB_per_formula_unit": 1.0, "dimensions_of_bonding": 2, "is_polar": false, "nearest_neighbours_Å": {"Ce–H": 2.2, "Sc–H": 2.2, "Sc–Br": 2.83, "Ce–Br": 2.99}, "neighbours": {"Ce": "3 H at 2.20 Å and 6 Br at 2.99 Å [CeH₃Br₆ tricapped trigonal prism]", "Sc": "3 H at 2.20 Å and 6 Br at 2.83 Å", "H1": "3 Ce at 2.20 Å", "H2": "3 Sc at 2.20 Å", "Br1": "3 Sc at 2.83 Å", "Br2": "3 Ce at 2.99 Å"}, "shortest_distances_of_other_pairs_Å": {"Ce–Ce": 3.81, "Sc–Sc": 3.81}}, "notes_on_the_results": {"notes": ["Through its 3 H and 6 Br, Ce shares faces with 6 Ce. Through its 3 H and 6 Br, Sc shares faces with 6 Sc.", "The strongest bonds, judged by their lengths, form layers, and the shortest contact between those is Br–Br at 3.85 Å.", "The formation energy is relative to fcc Ce, hcp Sc (ferromagnetic in r²SCAN+rVV10, unlike the real metal; the moments lower that metal by about 40 meV per Sc atom), H₂ molecules and solid Br₂.", "No energy above the hull was calculated in this method.", "The magnetic order is undecided, since the states that were compared may fill their orbitals differently.", "An order of the f orbitals strains the crystal by up to 0.3%, which is averaged out in the structure that is given.", "The band gap is indirect, from A to a point near k = (0.29, 0.29, 0.47). Both edges of the gap belong to the majority spin. The least direct gap within one spin lies at a point near k = (0.2, 0.2, 0.4). Here k is in the reciprocal axes of the conventional cell.", "The f electrons can settle in several states here, and a plain start needn't reach the lowest. So after a first relaxation and search of the magnetic orders, the DFT code searched for it, on coarse settings and with no symmetry imposed. The r²SCAN+rVV10 structure and order were then found again, starting from that search's orbitals, which may have less symmetry than the structure that is given. A lower state may still exist, as in a larger cell. Each search of the orbitals was also tried with a negligible U, of 10⁻⁶ eV, which can change where it ends. The crystal isn't compared with competing phases, since their orbitals weren't searched in that way."]}, "run_times": {"relaxation_and_ground_state": ["The learned potential PET-MAD, first guess at the structure, which DFT may not use (8 atoms): 12 s on 4 vCPUs (AMD EPYC).", "r²SCAN+rVV10 single point, 22 runs: from 50 s (8 atoms, 98 k-points, spin-polarised, light settings) to 7.9 min (32 atoms, 16 k-points, spin-polarised, light settings) on 4 vCPUs (Intel Xeon), summing to 70 min.", "r²SCAN+rVV10 single point, 3 runs (spin-polarised): from 2.0 min (32 atoms, 24 k-points, light settings) to 4.7 min (16 atoms, 112 k-points) on 16 vCPUs (Intel Xeon), summing to 9.4 min.", "r²SCAN+rVV10 single point (8 atoms, 192 k-points, spin-polarised): 2.7 min on 8 vCPUs (Intel Xeon).", "r²SCAN+rVV10 relaxation, 9 runs (spin-polarised): from 45 s (8 atoms, 300 k-points, 2 steps) to 29 min (32 atoms, 100 k-points, 4 steps) on 16 vCPUs (Intel Xeon), summing to 80 min.", "r²SCAN+rVV10 relaxation, 3 runs (8 atoms, spin-polarised): from 5.9 min (300 k-points, 2 steps) to 13 min (128 k-points, 9 steps) on 4 vCPUs (Intel Xeon), summing to 27 min.", "r²SCAN+rVV10 single point (8 atoms, 98 k-points, light settings): 8 s on 4 vCPUs (Intel Xeon).", "r²SCAN+rVV10 search for the lowest filling of the orbitals, 2 runs (8 atoms, 32 k-points, spin-polarised, light settings): 20 to 23 s each on 8 vCPUs (Intel Xeon).", "r²SCAN+rVV10 search for the lowest filling of the orbitals, 2 runs (8 atoms, 16 k-points, spin-polarised, light settings): 34 to 87 s each on 4 vCPUs (Intel Xeon).", "r²SCAN+rVV10 search for the lowest filling of the orbitals, 2 runs (16 atoms, 12 k-points, spin-polarised, light settings): 70 to 98 s each on 16 vCPUs (Intel Xeon).", "r²SCAN+rVV10 single point with band energies, 2 runs (8 atoms, 400 k-points, spin-polarised): 7.4 min (bands at 148 k-points) and 7.5 min (bands at 31 k-points) on 4 vCPUs (Intel Xeon).", "Together these used 33 vCPU-hours."]}}